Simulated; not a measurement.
{"material": "amorphous Ge₈Se₅₂Te₄₀", "nominal_atomic_percent": {"Ge": 8.0, "Se": 52.0, "Te": 40.0}, "how_its_cells_were_made": "A learned potential (a NEP) cooled 6 melts of about 100 atoms (starting temperature 1200 K) at 0.7 K/ps, under 0.3 GPa, and another, PET-MAD, annealed them. VASP, in r²SCAN+rVV10 without spin, then relaxed each glass's atoms and volume at 0 K. The melts were cooled under a load, which was chosen to bring six trial glasses near their measured densities. So fast a quench leaves more disorder than a real glass has, and the composition may really crystallise or unmix.", "cell": "Number 3 of 6. One cell's values scatter about the glass's.", "atoms_in_the_cell": {"Ge": 8, "Se": 52, "Te": 40}, "structure": {"method": "A learned potential's quench, last relaxed in r²SCAN+rVV10 by our DFT code.", "cubic_cell_side_angstrom": 14.943, "positions_angstrom": {"Ge": [[7.17, 11.27, 1.57], [2.38, 13.09, 9.05], [3.66, 2.81, 13.17], [14.02, 1.42, 3.96], [4.98, 4.24, 3.74], [2.38, 5.52, 11.29], [2.64, 11.94, 11.88], [3.12, 8.37, 11.11]], "Se": [[1.55, 3.86, 12.73], [4.36, 6.59, 12.09], [7.61, 13.65, 1.92], [0.93, 7.44, 11.21], [1.6, 12.6, 13.91], [7.2, 3.9, 2.93], [9.44, 4.91, 10.21], [10.37, 4.02, 0.58], [0.07, 9.8, 3.48], [12.01, 11.03, 1.2], [3.46, 8.51, 8.74], [3.61, 12.7, 7.1], [8.72, 8.42, 2.73], [12.8, 12.58, 14.61], [5.02, 2.31, 11.28], [4.34, 6.12, 2.37], [4.08, 10.11, 12.36], [8.38, 11.7, 8.25], [1.89, 10.99, 4.53], [11.25, 7.23, 7.05], [6.58, 10.43, 3.72], [5.12, 12.31, 3.89], [8.38, 3.26, 6.57], [9.82, 14.37, 1.47], [2.81, 1.66, 5.66], [3.08, 4.82, 9.09], [2.87, 0.85, 14.25], [10.31, 2.78, 9.72], [0.61, 14.94, 2.99], [14.89, 3.18, 0.89], [11.98, 8.92, 14.86], [5.04, 4.69, 6.11], [13.48, 1.77, 14.68], [3.81, 13.72, 10.85], [0.43, 6.94, 0.58], [6.42, 8.56, 6.42], [5.98, 14.73, 8.46], [13.62, 10.17, 5.44], [13.79, 3.57, 2.94], [5.25, 11.28, 0.21], [0.79, 14.82, 8.6], [1.15, 11.32, 10.16], [13.31, 5.46, 13.21], [6.02, 0.68, 4.78], [8.64, 10.99, 12.89], [9.13, 8.28, 10.2], [11.84, 0.42, 3.78], [7.66, 0.96, 9.51], [8.67, 9.66, 0.68], [13.81, 1.78, 6.32], [13.38, 13.88, 11.61], [14.33, 6.36, 4.88]], "Te": [[6.73, 12.88, 13.21], [14.01, 4.74, 9.07], [7.82, 8.63, 12.36], [5.16, 14.89, 0.23], [8.11, 1.85, 4.35], [11.39, 7.36, 11.09], [7.19, 6.07, 6.22], [10.71, 14.16, 14.04], [5.27, 4.05, 14.83], [10.8, 6.0, 4.88], [12.68, 9.79, 11.34], [13.74, 7.94, 6.89], [11.74, 13.97, 9.66], [12.03, 10.13, 8.63], [6.87, 1.88, 14.16], [11.88, 3.52, 13.41], [1.87, 6.26, 5.54], [1.93, 9.0, 1.09], [3.09, 2.47, 3.24], [10.21, 11.81, 4.94], [13.19, 7.56, 1.7], [7.88, 4.77, 12.3], [6.01, 8.49, 8.93], [10.88, 9.25, 3.82], [0.41, 0.56, 11.03], [12.86, 2.57, 10.26], [10.89, 3.52, 6.08], [0.75, 3.31, 7.25], [3.23, 11.72, 2.28], [3.13, 2.31, 9.54], [12.57, 12.89, 3.83], [6.32, 11.24, 9.59], [8.5, 14.62, 11.67], [2.03, 14.04, 5.28], [7.23, 13.46, 6.51], [13.26, 12.5, 7.91], [9.29, 6.0, 14.31], [0.35, 10.4, 14.11], [3.47, 7.92, 3.99], [9.64, 14.67, 6.36]]}}, "density": {"method": "The volume that VASP's r²SCAN+rVV10 gave after the learned potential's quench.", "known_error": "It was about 4% under the measured density in 32 chalcogenide glasses and films.", "g_per_cm3": 4.87}, "thermal_conductivity": {"method": "Calculated by the harmonic theory of Allen and Feldman, in r²SCAN+rVV10 without spin, by our plane-wave PAW DFT code. That relaxed the cell's atoms again at its volume, to 0.003 eV/Å, and found its force constants by perturbation theory, at 300 eV and Γ. They were interpolated to 4×4×4 wavevectors, with the long-ranged forces of the Born charges. A mode's diffusivity sums its couplings to the others by the heat flux, and we gave that sum's delta function a Gaussian's standard deviation of 0.31 meV, which is four spacings of the lower half of the modes. The modes have Bose–Einstein statistics, and the structure is frozen at every temperature. Anharmonicity, the long free paths of sound waves, any electrons' heat and a film's interfaces are left out.", "known_error": "It usually reads low, and it failed its check on changes. For about 35 chalcogenide glasses and films at room temperature, it gave a median of about 0.75 of the measured value, and 0.6 to 1.15 for eight in ten. Most bulk selenides read about 0.7, as did Ge₂Sb₂Te₅, the best-measured film, while one laboratory's films and two Te-rich glasses mostly read high. It followed the changes among bulk Ge–Ga–Se glasses, but among like tellurides it did worse than assuming none. Other temperatures are unchecked, and many such glasses soften or crystallise below 600 K.", "cautions": ["Some of these results are doubtful; see the notes after them."], "at_300_k_w_per_m_k": 0.13, "along_x_y_and_z_at_300_k_w_per_m_k": [0.123, 0.146, 0.121], "by_temperature_w_per_m_k": {"100 K": 0.122, "150 K": 0.127, "200 K": 0.128, "250 K": 0.129, "300 K": 0.13, "400 K": 0.13, "500 K": 0.131, "600 K": 0.131}, "notes_on_the_results": {"cautions": ["In this cell, some interpolated modes away from Γ are imaginary, and are left out."]}}, "dielectric_response": {"method": "Perturbation theory in r²SCAN+rVV10 by our DFT code, on one shifted k-point, with the ions' part from the harmonic modes at Γ. One soft mode can dominate that part in a cell.", "known_error": "These weren't checked against measurements, and defect levels in a quenched cell's gap can inflate them. In 99 chalcogenide cells the electronic constant was a median 6% above that of a method in VASP, and the static one 9%. In this cell, the program warned that the k-points may be too few for this response.", "electronic_dielectric_constant": 11.3, "static_dielectric_constant": 22.2, "mean_born_charges_e": {"Ge": 2.51, "Se": -1.05, "Te": 0.86}}, "run_times": ["r²SCAN+rVV10 relaxation, perturbation theory with a field and Allen–Feldman sums in our DFT code (100 atoms): 3,346 s on 16 vCPUs (AMD EPYC)."]}